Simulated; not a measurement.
{"formula": "Rb3Ge2Br5Cl2", "space_group": "I4/mmm", "property": "relaxed structure and formation energy", "method": {"name": "r²SCAN+rVV10", "program": "dft"}, "notes": ["A learned potential took the relaxation's first steps, and DFT finished it. No distortion of lower symmetry was looked for, except any that an order of spins or orbitals brings, so the crystal may be unstable against one.", "The hull is built from a list of measured and predicted phases of these elements, in the same method. Most of those were relaxed by a learned potential and then loosely by DFT, which in a few left the potential's cell as it was.", "A label such as Rb1 counts that element's sites, in the structure's order.", "The formation energy is relative to bcc Rb, diamond Ge, solid Br₂ and Cl₂ molecules.", "Our list of phases has no other structure of this formula, so none was compared."], "caution": "Some of these results are doubtful; see the notes after them.", "structure": {"cell": {"a": 5.436, "c": 27.113}, "sites": [["Rb", "2a", 0, 0, 0], ["Rb", "4e", 0, 0, 0.1833], ["Ge", "4e", 0, 0, 0.3956], ["Br", "2b", 0, 0, 0.5], ["Br", "8g", 0, 0.5, 0.1007], ["Cl", "4e", 0, 0, 0.3015]], "relaxed_in": "r²SCAN+rVV10", "before_relaxation": {"source": "a calculated one from the Alexandria database", "space_group": "I4/mmm", "cell": {"a": 5.579, "c": 27.569}, "sites": [["Rb", "2a", 0, 0, 0], ["Rb", "4e", 0, 0, 0.1834], ["Ge", "4e", 0, 0, 0.3951], ["Br", "2b", 0, 0, 0.5], ["Br", "8g", 0, 0.5, 0.1016], ["Cl", "4e", 0, 0, 0.3021]]}}, "values": {"formation_energy_eV_per_atom": -1.387, "energy_above_hull_meV_per_atom": 45, "cohesive_energy_eV_per_atom": 3.11, "band_gap_eV": 0.98, "gap_is_direct": true, "least_direct_gap_eV": 0.98, "density_g_per_cm3": 3.62, "volume_Å3_per_atom": 33.38, "magnetic_order": "none", "dimensions_of_bonding": 3, "is_polar": false, "nearest_neighbours_Å": {"Ge–Cl": 2.55, "Ge–Br": 2.72, "Rb–Cl": 3.2, "Rb–Br": 3.52}, "neighbours": {"Rb1": "12 Br (4 at 3.84 and 8 at 3.85 Å) [RbBr₁₂ cuboctahedron]", "Rb2": "5 Cl (1 at 3.20 and 4 at 3.87 Å) and 4 Br at 3.52 Å", "Ge": "1 Cl at 2.55 Å and 5 Br (4 at 2.72 and 1 at 2.83 Å) [GeClBr₅ octahedron]", "Br1": "2 Ge at 2.83 Å (180° apart) and 4 Rb at 3.84 Å", "Br2": "2 Ge at 2.72 Å (176° apart) and 4 Rb (2 at 3.52 and 2 at 3.85 Å)", "Cl": "1 Ge at 2.55 Å and 5 Rb (1 at 3.20 and 4 at 3.87 Å)"}, "lowest_mixture_of_other_formulas": [{"formula": "RbGeBrCl2", "space_group": "P2_1/m", "share_of_atoms": 0.417, "formation_energy_eV_per_atom": -1.446, "structure_is_from": "our own calculations"}, {"formula": "Rb3Ge2Br7", "space_group": "P2_1/c", "share_of_atoms": 0.4, "formation_energy_eV_per_atom": -1.329, "structure_is_from": "the Materials Project"}, {"formula": "Rb4GeBr6", "space_group": "R-3c", "share_of_atoms": 0.183, "formation_energy_eV_per_atom": -1.627, "structure_is_by_analogy": true}], "energy_above_that_mixture_meV_per_atom": 45}, "notes_on_the_results": {"notes": ["Through its 5 Br and 1 Cl, Ge shares corners with 5 Ge (Ge–Br–Ge 176 to 180°). That count leaves out Rb.", "No moments survive from a start with parallel spins.", "The band gap is direct, at the zone-boundary point k = (0.5, 0.5, 0). Here k is in the reciprocal axes of the conventional cell.", "At its size, the gap in r²SCAN+rVV10 is typically 20 to 40% too narrow, by our tests, and can be under half the real one."], "on_the_method": {"known_error": "On compounds with a large volume per atom in our tests, it missed measured formation enthalpies by 0.06 eV per atom and volumes by 1.7% on average. Its competing phases and elements may have used any of our builds. Put on one zero, their energies agreed within 0.13 meV per atom in nine of ten, but about one magnetic run in fifty ended in another state."}}, "run_times": {"relaxation_and_ground_state": ["The learned potential PET-MAD, first guess at the structure, which DFT may not use (12 atoms): 17 s on 4 vCPUs (Intel Xeon).", "r²SCAN+rVV10 single point, 2 runs (12 atoms): 9 s (100 k-points) and 16 s (25 k-points, spin-polarised) on 4 vCPUs (Intel Xeon).", "r²SCAN+rVV10 relaxation (12 atoms, 25 k-points, 8 steps): 24 s on 4 vCPUs (Intel Xeon).", "r²SCAN+rVV10 single point with band energies (12 atoms, 64 k-points, bands at 51 k-points): 4 s on 16 vCPUs (AMD EPYC).", "r²SCAN+rVV10 single point with band energies, 2 runs (12 atoms, 64 k-points): 12 s (bands at 6 k-points) and 14 s (bands at 9 k-points) on 4 vCPUs (Intel Xeon).", "Together these used 7.2 vCPU-minutes."]}}